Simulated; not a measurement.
{"formula": "HgCd2Se2S", "space_group": "Cmc2_1", "property": "point defect", "of": {"defect": "interstitial H"}, "method": {"name": "HSE06 supercell at one k-point, with the atoms held where r²SCAN+rVV10 left them after a search in PBEsol, and corrected for its size", "program": "VASP 6.6.1, with our DFT code for the band gap and the permittivities, and pydefect 0.10.1 for the correction", "known_error": "Hydrogen's levels were 0.09 eV from measured ones on average in eight semiconductors."}, "notes": ["Charges from +1 to −1 were calculated, in a supercell of 48 atoms whose images lie 10.2 Å apart. There, at one mean-value k-point, away from Γ, VASP relaxed eleven defect structures with PBEsol, and then, with r²SCAN+rVV10, the best at each charge that the defect held. A relaxation stops, often at its first step in the second functional, once it is predicted to gain under 4 meV more in the first or 8 meV in the second, and that gain is counted. One that runs out of steps may have up to 50 meV left. The size correction (after Kumagai and Oba) uses a static permittivity of 11.9 to 12.7 by axis.", "Only its likeliest places were calculated, so a lower one may have been missed. Only the nearest neighbours are listed, so longer bonds may be left out.", "A shallow level's depth isn't the hybrid's own, since the model takes its mass and permittivity from the study in r²SCAN.", "The remaining notes are on the crystal's structure and ground state.", "Without spin–orbit coupling, a narrow gap in r²SCAN+rVV10 of a compound of Sb, Te, Hg or Tl can be too wide as well as too narrow."], "caution": "Some of these results are doubtful; see the notes after them.", "structure": {"cell": {"a": 12.792, "b": 7.381, "c": 6.971}, "sites": [["Hg", "4a", 0, 0.1589, 0], ["Cd", "8b", 0.162, 0.328, 0.4823], ["Se", "8b", 0.166, 0.3331, 0.8616], ["S", "4a", 0, 0.1644, 0.3664]], "relaxed_in": "r²SCAN+rVV10", "starting_structure": "a calculated one from the Alexandria database"}, "values": {"host_band_gap_eV": 1.2, "stable_charges": [1, 0], "transition_levels": [{"charges": "+1/0", "above_valence_band_eV": 1.2, "below_conduction_band_eV": 0.0, "kind": "shallow donor"}]}, "ground_state": {"method": "r²SCAN+rVV10", "program": "our DFT code", "energy_above_hull_meV_per_atom": 29, "magnetic_order": "none"}, "notes_on_the_results": {"notes": ["VASP then ran HSE06 on two of the defect's structures and on the perfect cell, with the atoms held. Those are the states that were stable in r²SCAN or might become so, and the hybrid hasn't tested any other charge. The valence-band top is the perfect cell's highest level, moved by r²SCAN's step from its k-point to the true top, and the gap of 1.2 eV is HSE06's by our DFT code. These values leave out spin–orbit coupling, which narrows the ground state's gap by 0.07 eV.", "As the Fermi level rises through the gap, the defect's charge goes from +1 to 0. (+1/0) is shallow: no deeper state of its electron was found, and a hydrogen-like model with a calculated band mass of 0.094 free-electron masses binds it by under 0.01 eV. No negative state was found to be stable in the gap.", "Counting from the valence-band top, the study from r²SCAN+rVV10's energies, in the same gap, has (+1/0) shallow, under 0.01 eV from the conduction-band bottom by a hydrogen-like model.", "At a charge of +1, it has 1 S at 1.35 Å.", "In HSE06 some of the charge is in a band at a charge of 0, so that state is left out.", "These further numbers aren't settled. A state at a charge of 0 isn't counted, since some of the charge is in a band. If it is counted, then by HSE06's own states, at +1 and 0, (+1/0) lies 0.92 eV inside the conduction band. The energy of so spread an electron depends on the cell. At its one k-point, the perfect crystal's lowest empty level lies 1.14 eV above the conduction-band bottom, and the electron gains up to 0.10 eV by exchange with itself."]}, "run_times": {"this_property": ["Our DFT code, r²SCAN single point, 2 runs (12 atoms): 11 s (36 k-points) and 65 s (120 k-points) on 4 vCPUs.", "Our DFT code, r²SCAN single point with band energies (12 atoms, 72 k-points, bands at 84 k-points): 24 s on 16 vCPUs (AMD EPYC).", "Our DFT code, r²SCAN single point with band energies, 2 runs (12 atoms, bands at 4 k-points): 29 s (64 k-points) and 42 s (72 k-points) on 4 vCPUs.", "Our DFT code, HSE06 single point (12 atoms, 60 k-points): 2.4 min on 16 vCPUs (AMD EPYC).", "Our DFT code, r²SCAN DFPT Γ-point phonons, permittivity and Born charges with their ground state (12 atoms, 120 k-points, further k-points of its own for the field's response): 3.2 min on 16 vCPUs (AMD EPYC).", "pydefect, finite-size charge corrections, 12 runs: 2 to 3 s each on 4 vCPUs, summing to 25 s.", "Its runs, timed or not, include those on the perfect crystal, and the semilocal search for the defect's structures."]}}